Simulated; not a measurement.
{"formula": "EuRhGe3", "space_group": "I4mm", "property": "Bader charges", "method": {"name": "r²SCAN, with Bader's analysis of the density", "program": "our DFT code", "known_error": "In our tests on over 100 crystals, our DFT code's and VASP's mean charges of an element differed by 0.01 e in the median, and by about 0.3 e at most, in perchlorates, where our DFT code's match a calculation with all the electrons."}, "notes": ["Sites are numbered by element in the order of the structure's list, and are given only where an element's atoms differ by 0.05 e or more.", "A Bader charge is not an oxidation state: in a salt it's usually smaller, and in an alloy it also counts how the atoms share the space.", "Our own script averages the atoms' charges, and gives any maximum of the density on a bond between two like atoms of a non-metal or metalloid to those atoms.", "Electrons between the atoms, as in an electride, count as an atom's unless the density has a maximum there.", "The remaining notes are on the crystal's structure and ground state.", "r²SCAN puts Eu's filled 4f levels too high, which narrows the gap of a compound of divalent Eu or closes it, and its volume can be 5% too small.", "r²SCAN can choose the wrong magnetic order in a metal."], "values": {"mean_charges_e": {"Eu": 1.39, "Rh": -0.89, "Ge": -0.16}, "charges_of_unlike_sites_e": {"Ge1": -0.35, "Ge2": -0.07}, "mean_basin_volumes_Å3": {"Eu": 19.4, "Rh": 20.6, "Ge": 19.2}}, "structure": {"cell": {"a": 4.408, "c": 10.053}, "sites": [["Eu", "2a", 0, 0, 0], ["Rh", "2a", 0, 0, 0.3462], ["Ge", "2a", 0, 0, 0.5842], ["Ge", "4b", 0, 0.5, 0.2424]], "relaxed_in": "r²SCAN", "starting_structure": "a calculated one from the Materials Project"}, "ground_state": {"method": "r²SCAN", "program": "our DFT code", "energy_above_hull_meV_per_atom": 0, "magnetic_order": "antiferromagnetic"}, "run_times": {"this_property": ["Our DFT code, r²SCAN single point with Bader charges (10 atoms, 512 k-points, spin-polarised): 1.8 min on 16 vCPUs (AMD EPYC)."]}}